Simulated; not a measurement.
{"formula": "Al2CO", "space_group": "I-42d", "property": "Raman spectrum", "method": {"name": "harmonic modes at Γ, from force constants, Born charges and Raman tensors by perturbation theory in r²SCAN, with Placzek's formula for a powder's areas at 532 nm and 300 K, off resonance", "program": "The DFT code, with our own scripts for the modes, their symmetries and their areas", "known_error": "In our tests on 40 insulators, half of 110 measured Raman lines were met within 1.4%, and nine in ten within 7%; the line of largest area was the one that is measured strongest in 8 of 10 crystals (whose spectra we took from memory), and no efficiency was set against a measured one."}, "notes": ["Strongest means of largest area. Widths aren't calculated, and a narrow line may stand taller.", "Only a few kinds of bond are examined in naming a mode's motion, so it may also stretch others.", "Stability away from Γ wasn't calculated.", "The remaining notes are on the crystal's structure and ground state.", "The gap in r²SCAN is typically 20 to 30% too narrow, by our tests."], "caution": "Some of these results are doubtful; see the notes after them.", "structure": {"cell": {"a": 4.413, "c": 9.179}, "sites": [["Al", "8d", 0.2392, 0.25, 0.125], ["C", "4a", 0, 0, 0], ["O", "4b", 0, 0, 0.5]], "relaxed_in": "r²SCAN", "starting_structure": "a calculated one from the Alexandria database"}, "values": {"lines_allowed_by_symmetry": 13, "strongest_line_cm-1": 457, "strongest_line_percent_of_area": 65, "strongest_line_efficiency_1e-9_per_cm_per_sr": 690, "total_efficiency_1e-9_per_cm_per_sr": 1100, "lines": [{"frequency_cm-1": 277, "symmetry": "E", "area_percent_of_strongest": "<1", "kinetic_energy_and_motion": "Al 96%"}, {"frequency_cm-1": 311, "symmetry": "E", "area_percent_of_strongest": 2, "kinetic_energy_and_motion": "Al 80%, C 16%"}, {"frequency_cm-1": 357, "symmetry": "B2", "area_percent_of_strongest": "<1", "kinetic_energy_and_motion": "Al 87%; stretches Al–O"}, {"frequency_cm-1": 370, "symmetry": "B1", "area_percent_of_strongest": 21, "kinetic_energy_and_motion": "Al 92%"}, {"frequency_cm-1": 438, "symmetry": "B2", "area_percent_of_strongest": "<1", "kinetic_energy_and_motion": "O 74%, Al 20%; stretches Al–O"}, {"frequency_cm-1": 438, "symmetry": "B1", "area_percent_of_strongest": 21, "kinetic_energy_and_motion": "O 97%; stretches Al–O"}, {"frequency_cm-1": 449, "symmetry": "E", "area_percent_of_strongest": "<1", "kinetic_energy_and_motion": "O 95%; stretches Al–O"}, {"frequency_cm-1": 457, "symmetry": "A1", "area_percent_of_strongest": 100, "kinetic_energy_and_motion": "Al 100%"}, {"frequency_cm-1": 476, "symmetry": "E", "area_percent_of_strongest": 1, "kinetic_energy_and_motion": "O 78%, Al 21%; stretches Al–O"}, {"frequency_cm-1": 738, "symmetry": "E", "area_percent_of_strongest": 2, "kinetic_energy_and_motion": "C 87%; stretches Al–C"}, {"frequency_cm-1": 802, "symmetry": "E", "area_percent_of_strongest": 5, "kinetic_energy_and_motion": "C 77%, Al 21%; stretches Al–C"}, {"frequency_cm-1": 806, "symmetry": "B2", "area_percent_of_strongest": 1, "kinetic_energy_and_motion": "C 72%, Al 27%; stretches Al–C"}, {"frequency_cm-1": 827, "symmetry": "B1", "area_percent_of_strongest": 1, "kinetic_energy_and_motion": "C 93%; stretches Al–C"}], "optical_modes_by_where_symmetry_allows_them": {"Raman": "A1 + 3B1", "Raman and infrared": "3B2 + 6E", "neither Raman nor infrared": "2A2"}, "mean_electronic_permittivity": 5.07}, "ground_state": {"method": "r²SCAN", "program": "dft", "energy_above_hull_meV_per_atom": 102, "magnetic_order": "none"}, "notes_on_the_results": {"notes": ["In the vibration at 457 cm⁻¹, with the largest move of an atom taken as 0.1 Å, the first-order changes of length include +0.06 Å for Al–C (1.91 Å long) and −0.06 Å for Al–O (1.96 Å long).", "With a least direct gap of only 2.76 eV in r²SCAN, the Raman strengths are rough, and in our test a gap of 1.2 eV gave ZnO the wrong strongest line. They grow fast as a gap narrows, so any error in the gap shows in them, and a laser of 2.33 eV that is near the real gap, or above it, gives other strengths, by resonance.", "Polar modes are given at their transverse frequencies, with only the Raman area that is scattered within about 15 cm⁻¹ of those. Their longitudinal and oblique waves scatter at other frequencies, up to 944 cm⁻¹, and are left out of the lines, the total and the shares.", "The remaining notes are on the crystal's structure and ground state.", "Another structure of this formula, one from the Materials Project in space group Pna2_1, lies 20 meV per atom below the crystal."]}, "run_times": {"this_property": ["r²SCAN DFPT Γ-point phonons, permittivity and Born charges with their ground state (8 atoms, 144 k-points, further k-points of its own for the field's response): 8 s on 16 vCPUs (Intel Xeon).", "r²SCAN DFPT Raman tensors and χ⁽²⁾ with their ground state (8 atoms, 5×5×5 k-mesh, further k-points of its own for the field's response): 30 s on 16 vCPUs (Intel Xeon).", "Together these used 10 vCPU-minutes."]}}